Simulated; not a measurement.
{"formula": "Cu2SiSe2S", "space_group": "Cmc2_1", "property": "effective masses", "method": {"name": "r²SCAN without spin–orbit coupling or phonons, as the bare bands' conductivity masses, averaged over each edge's carriers at 300 K", "program": "The DFT code and BoltzTraP2 26.3.1"}, "notes": ["A carrier's mass is the harmonic mean over directions.", "The distance to the next band is the least at one k-point, among the states within 0.1 eV of the edge.", "Coordinates of k are in the reciprocal axes of the conventional cell.", "The remaining notes are on the crystal's structure and ground state.", "r²SCAN puts Cu's and Ag's filled d levels too high, so such a compound's gap is typically 0.6 to 1.1 eV too narrow, and can close."], "caution": "Some of these results are doubtful; see the notes after them.", "values": {"electron_mass_mₑ": 0.33, "electron_masses_by_direction_mₑ": {"along c": 0.22, "along a": 0.41, "along b": 0.46}, "electron_density_of_states_mass_mₑ": 0.35, "effective_density_of_conduction_states_at_300_K_per_cm3": 5.3e+18, "conduction_bottom_at": "Γ", "distance_to_the_next_conduction_band_eV": 0.49, "hole_mass_mₑ": 0.78, "hole_masses_by_direction_mₑ": {"along a": 0.53, "along b": 0.91, "along c": 1.2}, "hole_density_of_states_mass_mₑ": 1.2, "effective_density_of_valence_states_at_300_K_per_cm3": 3.5e+19, "valence_top_at": "near k = (1, 0.27, 0)", "distance_to_the_next_valence_band_eV": 0.29}, "structure": {"cell": {"a": 11.426, "b": 6.575, "c": 6.224}, "sites": [["Cu", "8b", 0.1507, 0.1731, 0], ["Si", "4a", 0, 0.3394, 0.4856], ["Se", "8b", 0.1636, 0.1768, 0.3826], ["S", "4a", 0, 0.3485, 0.8522]], "relaxed_in": "r²SCAN", "starting_structure": "a calculated one, made by putting other elements into a structure from the Materials Project or the Crystallography Open Database and relaxing it with the learned potential PET-OMat"}, "ground_state": {"method": "r²SCAN", "program": "dft", "energy_above_hull_meV_per_atom": 32, "magnetic_order": "none"}, "notes_on_the_results": {"notes": ["The gap of these bands, 1.11 eV, is well under HSE06's with spin–orbit coupling, 1.88, so a light band's mass is probably too light.", "The remaining notes are on the crystal's structure and ground state.", "Another structure of this formula, one from our own calculations in space group Cc, lies 22 meV per atom below the crystal."], "on_the_method": {"known_error": "These bands' gap is far from HSE06's, which our tests don't cover, and a light band's mass can then be off by a factor of two or more."}}, "run_times": {"this_property": ["r²SCAN single point with band energies (12 atoms, 48 k-points, bands at 51 k-points): 26 s on 4 vCPUs (AMD EPYC).", "r²SCAN single point with band energies, 5 runs (12 atoms, 48 k-points): from 15 s (bands at 116 k-points) to 1.8 min (bands at 320 k-points) on 16 vCPUs, summing to 4.0 min.", "BoltzTraP2, band interpolation and Boltzmann transport (12 atoms, 5 bands, 628 irreducible k-points): 21 s on 4 vCPUs (Intel Xeon).", "Together these used 68 vCPU-minutes."]}}